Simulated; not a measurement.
{"formula": "Cs2NaVF6", "space_group": "C2/m", "property": "phonon spectrum", "method": {"name": "harmonic phonons by finite displacements in r²SCAN+U", "program": "The DFT code for the forces and phonopy 4.13 for the interpolation, with our own scripts for the force constants and sums", "known_error": "In our tests of r²SCAN on magnetic insulators, mostly with a U, the highest optical frequency at Γ, without any longitudinal shift, was typically 1% from the measured one and at worst 35% (17 crystals), and the entropy, which lacks the spins' part, up to 22% too low (4)."}, "notes": ["The force constants are from frozen waves at 6 distinct wavevectors, on a superlattice that is at least 12 Å across.", "The LO–TO splitting is from Born charges and ε∞ found by perturbation theory with PBEsol+U, on the crystal as relaxed in PBEsol+U, with a U of 2.4 eV on V, so the longitudinal modes and the highest frequency are less sure than the rest.", "The optical frequencies at Γ are without the shift of the longitudinal modes.", "The sums over the modes are given whether or not the crystal survives to each temperature, and leave out anharmonicity, thermal expansion and the spins' part.", "An instability between the calculated wavevectors could be missed, as could a weak one to a uniform strain.", "The Debye temperature is that of a Debye spectrum with the same mean frequency, and can lie far from the usual one, which rests on the sound waves.", "The dispersion's lines are in the reciprocal axes of the conventional cell, and run from Γ up to the wave that doubles the primitive cell. A point with * is interpolated, which is least sure for the lowest branches, and can make a real mode imaginary. At ζ = 0 the longitudinal modes have their shift for that direction.", "Wavevectors q are in the reciprocal axes of the conventional cell.", "The remaining notes are on the crystal's structure and ground state.", "In our tests on five chlorides and bromides, the gap in r²SCAN with a U was up to 1.5 eV too narrow. We have tested no fluoride, whose gap may be several eV too narrow.", "r²SCAN+U can choose the wrong magnetic order, or give one to a crystal that really has none.", "With a U, an order of the d orbitals can distort a crystal far more than it really does."], "caution": "Some of these results are doubtful; see the notes after them.", "values": {"has_imaginary_modes": false, "highest_frequency_cm-1": 560, "optical_frequencies_at_gamma_cm-1": [54, 55, 55, 56, 60, 64, 73, 74, 75, 82, 88, 90, 95, 96, 98, 108, 109, 109, 128, 128, 135, 159, 163, 173, 193, 194, 199, 200, 204, 210, 216, 230, 233, 234, 236, 237, 239, 240, 258, 263, 278, 285, 287, 294, 310, 310, 330, 333, 341, 470, 479, 480, 490, 491, 508, 520, 552], "highest_longitudinal_frequency_at_gamma_cm-1": 558, "frequencies_at_zone_boundary_cm-1": {"q = (0, 0, 1/2)": [31, 31, 32, 32, 55, 55, 63, 64, 64, 64, 73, 75, 88, 89, 93, 94, 100, 106, 107, 108, 110, 119, 132, 132, 159, 164, 172, 193, 196, 197, 198, 205, 209, 228, 229, 232, 233, 233, 238, 239, 259, 264, 271, 277, 285, 286, 296, 310, 315, 329, 336, 337, 474, 475, 482, 488, 508, 519, 546, 560], "q = (1, 0, 1/2)": [49, 51, 53, 56, 58, 58, 59, 67, 67, 69, 76, 82, 89, 90, 90, 96, 108, 108, 113, 114, 115, 122, 130, 133, 165, 166, 180, 191, 191, 191, 196, 204, 212, 217, 227, 227, 229, 239, 240, 252, 255, 264, 273, 280, 286, 287, 296, 303, 334, 335, 343, 365, 483, 484, 488, 507, 507, 512, 517, 522], "q = (1, 0, 0)": [50, 51, 52, 54, 57, 58, 63, 64, 67, 70, 73, 84, 84, 89, 93, 98, 102, 108, 110, 115, 121, 131, 133, 136, 160, 166, 180, 188, 192, 193, 197, 205, 212, 216, 221, 227, 230, 234, 238, 246, 263, 267, 268, 278, 288, 292, 297, 307, 329, 341, 343, 371, 476, 480, 489, 490, 507, 513, 519, 538], "q = (1/2, 1/2, 0)": [51, 52, 54, 57, 58, 59, 60, 67, 69, 69, 76, 83, 89, 89, 91, 96, 108, 108, 113, 114, 115, 124, 129, 135, 160, 167, 180, 189, 192, 194, 198, 200, 209, 217, 227, 228, 231, 239, 240, 255, 256, 261, 275, 281, 283, 288, 298, 303, 311, 328, 361, 370, 475, 478, 484, 507, 510, 516, 524, 525], "q = (1/2, 1/2, 1/2)": [51, 52, 52, 54, 58, 59, 63, 65, 67, 70, 74, 83, 85, 89, 92, 98, 102, 109, 109, 115, 121, 131, 134, 137, 157, 168, 175, 186, 192, 196, 201, 202, 210, 216, 223, 227, 232, 236, 238, 248, 260, 267, 272, 277, 282, 293, 298, 309, 309, 330, 361, 377, 472, 475, 482, 493, 507, 519, 521, 541]}, "dispersion_cm-1": {"(ζ, 0, 0)": {"ζ = 0": [0, 0, 0, 54, 55, 55, 55, 60, 64, 73, 74, 75, 83, 89, 90, 96, 98, 101, 107, 109, 126, 128, 128, 135, 159, 165, 173, 193, 194, 199, 204, 206, 214, 216, 230, 233, 233, 237, 239, 240, 240, 263, 271, 279, 285, 287, 294, 310, 311, 330, 333, 341, 479, 480, 487, 490, 508, 520, 540, 553], "ζ = 1/2*": [31, 31, 53, 56, 57, 58, 60, 61, 66, 71, 71, 74, 84, 89, 94, 95, 104, 104, 107, 113, 120, 125, 129, 134, 162, 164, 176, 190, 192, 199, 204, 206, 211, 216, 228, 229, 231, 237, 239, 241, 252, 263, 268, 281, 286, 289, 295, 308, 327, 330, 341, 350, 480, 483, 487, 491, 508, 519, 528, 542], "ζ = 1": [50, 51, 52, 54, 57, 58, 63, 64, 67, 70, 73, 84, 84, 89, 93, 98, 102, 108, 110, 115, 121, 131, 133, 136, 160, 166, 180, 188, 192, 193, 197, 205, 212, 216, 221, 227, 230, 234, 238, 246, 263, 267, 268, 278, 288, 292, 297, 307, 329, 341, 343, 371, 476, 480, 489, 490, 507, 513, 519, 538]}, "(0, ζ, 0)": {"ζ = 0": [0, 0, 0, 54, 55, 55, 56, 60, 64, 73, 74, 75, 82, 89, 90, 95, 98, 102, 109, 109, 128, 128, 128, 135, 159, 163, 174, 194, 194, 199, 200, 210, 216, 219, 230, 233, 233, 236, 237, 239, 240, 258, 273, 278, 286, 287, 294, 310, 310, 330, 333, 341, 470, 479, 489, 491, 508, 520, 548, 552], "ζ = 1/2*": [44, 51, 54, 56, 60, 62, 63, 65, 69, 70, 73, 81, 83, 93, 98, 101, 106, 111, 112, 112, 117, 119, 128, 132, 161, 167, 178, 189, 191, 199, 199, 201, 210, 216, 226, 231, 236, 239, 240, 244, 250, 264, 275, 281, 284, 289, 297, 304, 317, 338, 355, 360, 477, 479, 490, 503, 507, 515, 519, 531], "ζ = 1": [50, 51, 52, 54, 57, 58, 63, 64, 67, 70, 73, 84, 84, 89, 93, 98, 102, 108, 110, 115, 121, 131, 133, 136, 160, 166, 180, 188, 192, 193, 197, 205, 212, 216, 221, 227, 230, 234, 238, 246, 263, 267, 268, 278, 288, 292, 297, 307, 329, 341, 343, 371, 476, 480, 489, 490, 507, 513, 519, 538]}, "(0, 0, ζ)": {"ζ = 0": [0, 0, 0, 54, 55, 55, 56, 60, 65, 73, 74, 75, 89, 90, 95, 96, 98, 105, 107, 109, 109, 128, 128, 136, 159, 163, 173, 193, 194, 199, 200, 204, 210, 216, 230, 233, 233, 237, 239, 240, 258, 263, 269, 278, 285, 287, 294, 310, 315, 330, 333, 341, 470, 479, 480, 490, 508, 520, 545, 558], "ζ = 1/4*": [16, 16, 32, 44, 46, 60, 61, 62, 65, 70, 73, 75, 88, 89, 94, 95, 99, 106, 107, 108, 108, 128, 130, 130, 159, 163, 173, 193, 195, 198, 200, 205, 209, 221, 229, 233, 233, 236, 238, 239, 259, 263, 270, 277, 285, 286, 295, 310, 315, 330, 334, 340, 471, 478, 481, 489, 508, 520, 546, 559], "ζ = 1/2": [31, 31, 32, 32, 55, 55, 63, 64, 64, 64, 73, 75, 88, 89, 93, 94, 100, 106, 107, 108, 110, 119, 132, 132, 159, 164, 172, 193, 196, 197, 198, 205, 209, 228, 229, 232, 233, 233, 238, 239, 259, 264, 271, 277, 285, 286, 296, 310, 315, 329, 336, 337, 474, 475, 482, 488, 508, 519, 546, 560]}}, "density_of_states": {"bin_width_cm-1": 40, "percent_of_modes": [1, 18, 16, 6, 10, 14, 8, 8, 5, 1, 0, 2, 8, 3, 0]}, "mean_frequency_cm-1": 216, "mean_frequency_by_element_cm-1": {"Cs": 66, "Na": 209, "V": 323, "F": 250}, "debye_temperature_of_the_mean_frequency_K": 415, "widest_gap_cm-1": 93, "branch_groups": [{"branches": 24, "range_cm-1": [0, 139], "kinetic_energy_percent": {"Cs": 50, "F": 40}}, {"branches": 28, "range_cm-1": [157, 377], "kinetic_energy_percent": {"F": 76, "Na": 19}}, {"branches": 8, "range_cm-1": [470, 560], "kinetic_energy_percent": {"F": 65, "V": 35}}], "zero_point_energy_meV_per_atom": 40.2, "vibrational_free_energy_meV_per_atom": {"50 K": 40, "100 K": 36, "200 K": 18, "298 K": -10, "600 K": -136, "1000 K": -361}, "vibrational_entropy_J_per_K_mol_atoms": {"50 K": 4.1, "100 K": 11.2, "200 K": 22.8, "298 K": 31.3, "600 K": 47.6, "1000 K": 60.1}, "isochoric_heat_capacity_J_per_K_mol_atoms": {"50 K": 7.0, "100 K": 13.5, "200 K": 19.8, "298 K": 22.2, "600 K": 24.2, "1000 K": 24.7}, "isochoric_specific_heat_at_298_K_J_per_g_K": 0.49, "mean_on_site_force_constant_N_per_m": {"Cs": 39, "Na": 64, "V": 409, "F": 89}, "rms_displacement_along_one_axis_at_298_K_Å": {"Cs": 0.128, "Na": 0.115, "V": 0.095, "F": 0.133}, "rms_displacement_along_one_axis_at_0_K_Å": {"Cs": 0.046, "Na": 0.063, "V": 0.042, "F": 0.07}, "rms_displacement_by_axis_at_298_K_Å": {"Cs": {"a": 0.124, "b": 0.123, "c": 0.135}, "Na": {"a": 0.118, "b": 0.117, "c": 0.11}, "V": {"a": 0.096, "b": 0.095, "c": 0.093}, "F": {"a": 0.134, "b": 0.132, "c": 0.134}}}, "structure": {"cell": {"a": 10.87, "b": 6.248, "c": 10.774, "beta": 109.82}, "sites": [["Cs", "4i", 0.1268, 0, 0.3827], ["Cs", "4i", 0.2837, 0, 0.8468], ["Na", "4i", 0.4034, 0, 0.2103], ["V", "2a", 0, 0, 0], ["V", "2d", 0, 0.5, 0.5], ["F", "4i", 0.1848, 0, 0.1107], ["F", "4i", 0.3954, 0, 0.6167], ["F", "8j", 0.0386, 0.223, 0.891], ["F", "8j", 0.1102, 0.2852, 0.6156]], "relaxed_in": "r²SCAN+U (U = 1 eV on V)", "starting_structure": "a calculated one from the Materials Project"}, "ground_state": {"method": "r²SCAN+U", "program": "dft", "energy_above_hull_meV_per_atom": 0, "magnetic_order": "ferromagnetic", "kind_of_order_is_decided_in_this_method": false}, "notes_on_the_results": {"notes": ["The zone's boundary is listed only where a wave doubles the cell. The softest mode there has 59% of its kinetic energy on Cs and 24% on F, and moves the atoms mostly along a.", "The forces are those of its calculated ferromagnetic order at 0 K.", "Its d or f orbitals are ordered, and how its modes split depends on which of their states the search found.", "The remaining notes are on the crystal's structure and ground state.", "The crystal's structure is within 0.1 Å of space group R-3m.", "The crystal's relaxation began in space group R-3m with 20 atoms in the primitive cell, and didn't keep that symmetry.", "The magnetic order is undecided, since the lowest states are too close to rank with confidence."]}, "run_times": {"this_property": ["r²SCAN+U single point, 160 runs (spin-polarised): from 26 s (20 atoms, 120 k-points) to 6.1 min (40 atoms, 60 k-points) on 16 vCPUs (AMD EPYC), summing to 6.8 h.", "PBEsol+U single point, 4 runs (20 atoms, spin-polarised): from 11 s (18 k-points, light settings) to 21 s (30 k-points) on 4 vCPUs (AMD EPYC), summing to 64 s.", "PBEsol+U search for the lowest filling of the orbitals, 2 runs (20 atoms, 15 k-points, spin-polarised, light settings): 11 s to 4.3 min each on 4 vCPUs (AMD EPYC).", "PBEsol+U relaxation, 2 runs (20 atoms, spin-polarised): 18 s (30 k-points, 6 steps) and 18 s (108 k-points, 2 steps) on 16 vCPUs (AMD EPYC).", "PBEsol+U single point with band energies, 2 runs (20 atoms, 108 k-points, spin-polarised): 19 s (bands at 32 k-points) and 26 s (bands at 77 k-points) on 16 vCPUs (AMD EPYC).", "PBEsol+U DFPT permittivity and Born charges with their ground state (20 atoms, 64 k-points, further k-points of its own for the field's response, spin-polarised): 2.4 min on 16 vCPUs (AMD EPYC).", "phonopy, phonon spectrum and thermal properties from given force constants (20 atoms): 8 s on 4 vCPUs (AMD EPYC).", "phonopy, phonon density of states from given force constants (20 atoms): 5 s on 4 vCPUs (AMD EPYC).", "phonopy, phonon dispersion from given force constants (20 atoms): 1 s on 4 vCPUs (AMD EPYC).", "Together these used 109 vCPU-hours."]}}